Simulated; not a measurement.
{"series": "TiCpCl3* + H* → TiCpCl2* + HCl* (Cp is cyclopentadienyl, C5H5) on Al₃Ti(110)", "what_changes": "the layer that covers the face", "about": "These values are gathered from the members' own records, and the series may have further members that aren't given here. A pair of members is compared in the methods that have both. The methods disagree on it if two put it in opposite orders, each by more than any stated margin, and it's otherwise too close to tell if one is within that margin. Signs are counted likewise. A percentage is null where the mean size is within the margin. Agreement between methods doesn't show that they're right.", "quantities": [{"quantity": "the top above the reactants, in eV", "methods_and_checks": ["Plane-wave PAW DFT. rev-vdW-DF2 made the structures and vibrations, from starts that learned potentials proposed, and r²SCAN+rVV10, optB88-vdW and RPBE are single points on those structures. optB88-vdW is close kin to rev-vdW-DF2, so their agreement shows little. RPBE has no dispersion, so it binds large fragments too weakly, to the slab and to each other. A star marks what is adsorbed. Energies are electronic, with no zero-point energy unless they say so. PET-MAD ran with D3 dispersion. A covered cell keeps its whole layer, and no barrier to getting through that is counted. Against 15 barriers of small molecules on Ru, Rh, Ir and NiAl, derived from measurements (three are those of functionals that match molecular beams, one of them RPBE), the mean absolute error was 0.41 eV (46% of the mean size) in rev-vdW-DF2, 0.50 (55%) in r²SCAN+rVV10, 0.35 (39%) in optB88-vdW and 0.16 (18%) in RPBE. On average rev-vdW-DF2 put the 7 from the gas 0.56 eV (77%) too low, the 5 splittings on the surface 0.29 eV (31%) too low and the 3 recombinations 0.28 eV (22%) too high. In rev-vdW-DF2, 29 differences between them of over 0.2 eV (0.87 on average) were 58% off, and 86% had the right sign. So rev-vdW-DF2 missed our pass mark (0.2 eV and 25%, with differences under 50% off and 85% right in sign). RPBE met it. Trends between faces are barely tested. No measured case had a halogen, a precursor or a large ligand, or was on Mo or a silicide. That check is of clean faces. Among spectators only two values were checked, water's binding among O on Ru and CO's barrier to burning among O on Rh (with 0.44 of a layer, against the measured 0.5), and the mean absolute error was 0.18 eV (20% of the mean size) in rev-vdW-DF2, 0.33 (37%) in r²SCAN+rVV10, 0.18 (21%) in optB88-vdW and 0.27 (30%) in RPBE. These are too few for a pass."], "members": [{"member": "none", "note": "On the lowest proposed path DFT couldn't converge this step's saddle, so the barrier is only an estimate, which may be too high or too low.", "rev-vdW-DF2": 0.77, "r²SCAN+rVV10": 0.91, "optB88-vdW": 0.92, "RPBE": 1.05}, {"member": "H*, 24 in the cell, or 17.1 a nm²", "note": "Its own record lists doubts. ", "rev-vdW-DF2": 2.31, "r²SCAN+rVV10": 2.71, "optB88-vdW": 2.28, "RPBE": 2.18}], "agreement": {"margin": 0.05, "all methods but RPBE": {"on_each_member's_sign": {"agree": 2, "disagree": 0}, "on_each_pair's_order": {"agree": 1, "disagree": 0}}, "all methods": {"on_each_member's_sign": {"agree": 2, "disagree": 0}, "on_each_pair's_order": {"agree": 1, "disagree": 0}}, "r²SCAN+rVV10 against rev-vdW-DF2": {"on_each_member's_sign": {"agree": 2, "disagree": 0}, "on_each_pair's_order": {"agree": 1, "disagree": 0}, "mean_difference": 0.27, "mean_absolute_difference_as_percent_of_the_mean_size": 17.5, "mean_absolute_difference_in_changes_between_members_as_percent_of_their_mean_size": 16.9}, "optB88-vdW against rev-vdW-DF2": {"on_each_member's_sign": {"agree": 2, "disagree": 0}, "on_each_pair's_order": {"agree": 1, "disagree": 0}, "mean_difference": 0.06, "mean_absolute_difference_as_percent_of_the_mean_size": 5.8, "mean_absolute_difference_in_changes_between_members_as_percent_of_their_mean_size": 11.7}, "RPBE against rev-vdW-DF2": {"on_each_member's_sign": {"agree": 2, "disagree": 0}, "on_each_pair's_order": {"agree": 1, "disagree": 0}, "mean_difference": 0.075, "mean_absolute_difference_as_percent_of_the_mean_size": 13.3, "mean_absolute_difference_in_changes_between_members_as_percent_of_their_mean_size": 26.6}}}]}